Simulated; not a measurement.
{"formula": "Ti2Ru3As2", "space_group": "R3m", "property": "point defect", "of": {"defect": "S on As's site", "site": ["As", "3a", 0, 0, 0.7403]}, "method": {"name": "DD-RSH-CAM supercell at one k-point, with the atoms held where r²SCAN left them after a search in PBEsol, and corrected for its size", "program": "VASP 6.6.1, with our DFT code for the band gap and the permittivities, and pydefect 0.10.1 for the correction", "known_error": "Seventeen donors' levels were 0.19 eV from measured ones on average, but the six deeper than 0.1 eV were 0.4 off and the worst 1.7."}, "notes": ["Charges from +1 to −1 were calculated, in a supercell of 77 atoms whose images lie 11.1 Å apart. There, at one mean-value k-point, away from Γ, VASP relaxed twelve defect structures with PBEsol, and then, with r²SCAN, the best at each charge that the defect held. A relaxation stops, often at its first step in the second functional, once it is predicted to gain under 4 meV more in the first or 8 meV in the second, and that gain is counted. One that runs out of steps may have up to 50 meV left. The size correction (after Kumagai and Oba) uses a static permittivity of 49 to 54 by axis. Of two sites it is on the one that is lowest at a charge of +1, by 0.21 eV in PBEsol. Its other charges were started only there, and on another site its levels may differ.", "This method can miss carriers that trap themselves on low-spin Co in its oxides, so it may miss one on Ru here, and a shallow level may in truth be deep.", "Only the nearest neighbours are listed, so longer bonds may be left out.", "A shallow level's depth isn't the hybrid's own, since the model takes its mass and permittivity from the study in r²SCAN."], "structure": {"cell": {"a": 4.211, "c": 20.565}, "sites": [["Ti", "3a", 0, 0, 0], ["Ti", "3a", 0, 0, 0.4889], ["Ru", "3a", 0, 0, 0.1227], ["Ru", "3a", 0, 0, 0.6173], ["Ru", "3a", 0, 0, 0.8719], ["As", "3a", 0, 0, 0.2523], ["As", "3a", 0, 0, 0.7403]], "relaxed_in": "r²SCAN", "starting_structure": "a calculated one from the Open Quantum Materials Database"}, "values": {"host_band_gap_eV": 0.57, "stable_charges": [1, 0], "transition_levels": [{"charges": "+1/0", "above_valence_band_eV": 0.57, "below_conduction_band_eV": 0.0, "kind": "shallow donor"}]}, "ground_state": {"method": "r²SCAN", "program": "our DFT code", "energy_above_hull_meV_per_atom": 29, "magnetic_order": "none"}, "notes_on_the_results": {"notes": ["VASP then ran DD-RSH-CAM on two of the defect's structures and on the perfect cell, with the atoms held. Those are the states that were stable in r²SCAN or might become so, and the hybrid hasn't tested any other charge. The valence-band top is the perfect cell's highest level, moved by r²SCAN's step from its k-point to the true top, and the gap of 0.6 eV is DD-RSH-CAM's by our DFT code. DD-RSH-CAM's share of exact exchange falls from 100% at short range to 4% at long range, which is the inverse of the crystal's electronic permittivity, and is half way between at 0.3 Å. Where a band edge is made of d levels whose shell isn't full, DD-RSH-CAM's gap can be far too wide: by 1 to 3 eV in the monoxides from MnO to NiO (Liu et al., 2020, J. Phys.: Condens. Matter 32, 015502). In our tests it is 0.7 eV too wide in TiO₂, whose shell is empty, and in LiCoO₂, whose cobalt has no moment, it is 6.5 eV where HSE06 gives 4.2.", "As the Fermi level rises through the gap, the defect's charge goes from +1 to 0. (+1/0) is shallow: no deeper state of its electron was found, and a hydrogen-like model with a calculated band mass of 0.66 free-electron masses binds it by under 0.01 eV. No negative state was found to be stable in the gap (though the crossing (+1/−1) lies only 0.06 eV inside the conduction band).", "Counting from the valence-band top, the study from r²SCAN's energies, in HSE06's gap of 0.9 eV, has (+1/−1) at 0.68 eV. That puts (+1/−1) 0.21 eV below HSE06's conduction-band bottom.", "At a charge of +1, it has 5 Ru at 2.43 to 2.81 Å and 6 Ti at 2.82 to 2.99 Å, where As had 5 Ru at 2.53 to 2.71 Å and 6 Ti at 2.86 to 2.96 Å.", "The remaining notes are on the crystal's structure and ground state.", "At its size, the gap in r²SCAN is typically 20 to 40% too narrow, by our tests, and can be under half the real one."]}, "run_times": {"this_property": ["Our DFT code, r²SCAN DFPT permittivity and Born charges with their ground state (7 atoms, 392 k-points, further k-points of its own for the field's response): 19 s on 16 vCPUs (AMD EPYC).", "Our DFT code, RPA@r²SCAN dielectric matrix at one q-point with its ground state (7 atoms, 4 k-points, 945 empty bands, 150 eV screening cutoff): 10 s on 16 vCPUs (Intel Xeon).", "Our DFT code, DD-RSH-CAM single point (7 atoms, 196 k-points): 52 s on 16 vCPUs (Intel Xeon).", "Our DFT code, DD-RSH-CAM's screened stand-in single point with band energies (7 atoms, 196 k-points, bands at 2 k-points): 80 s on 16 vCPUs (Intel Xeon).", "Our DFT code, r²SCAN single point (7 atoms, 108 k-points): 7 s on 4 vCPUs (Intel Xeon).", "Our DFT code, HSE06 single point with band energies (7 atoms, 196 k-points, bands at 2 k-points): 60 s on 16 vCPUs (Intel Xeon).", "Our DFT code, r²SCAN single point with band energies (7 atoms, 196 k-points, bands at 4 k-points): 10 s on 4 vCPUs (Intel Xeon).", "Our DFT code, r²SCAN DFPT Γ-point phonons, permittivity and Born charges with their ground state (7 atoms, 392 k-points, further k-points of its own for the field's response): 32 s on 16 vCPUs (AMD EPYC).", "pydefect, finite-size charge corrections, 13 runs: 1 to 3 s each on 4 vCPUs (AMD EPYC), summing to 29 s.", "Its runs, timed or not, include those on the perfect crystal, and the semilocal search for the defect's structures."]}}